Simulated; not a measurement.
{"formula": "C2H5ClZn", "space_group": "Pbca", "property": "band gap", "method": {"name": "HSE06, without phonons or spin–orbit coupling, but for the values that name the coupling", "program": "dft"}, "notes": ["HSE06's band edges were sought on its k-mesh, at points where the ground state's bands lie at or near their edges, and where its own levels pointed to a narrower gap. So a place that symmetry doesn't fix is usually taken from those bands, and is only rough.", "Coordinates of k are in the reciprocal axes of the conventional cell."], "values": {"band_gap_eV": 4.78, "gap_type": "indirect", "valence_top_at": "near k = (0, 0, 0.33)", "conduction_bottom_at": "Γ", "least_direct_gap_eV": 4.83, "least_direct_gap_at": "Γ", "band_gap_with_spin_orbit_eV": 4.78}, "structure": {"cell": {"a": 5.883, "b": 21.255, "c": 6.166}, "sites": [["Zn", "8c", 0.183, 0.1899, 0.0163], ["C", "8c", 0.1102, 0.1036, 0.9398], ["C", "8c", 0.248, 0.5556, 0.0642], ["H", "8c", 0.071, 0.5977, 0.5261], ["H", "8c", 0.0685, 0.5583, 0.0201], ["H", "8c", 0.1311, 0.0977, 0.7649], ["H", "8c", 0.1962, 0.0074, 0.0316], ["H", "8c", 0.2407, 0.0625, 0.2394], ["Cl", "8c", 0.1019, 0.2071, 0.4211]], "relaxed_in": "r²SCAN+rVV10", "starting_structure": "a measured one from the Crystallography Open Database"}, "ground_state": {"method": "r²SCAN+rVV10", "program": "dft", "energy_above_hull_meV_per_atom": 103, "band_gap_eV": 3.98, "magnetic_order": "none"}, "notes_on_the_results": {"notes": ["Spin–orbit coupling doesn't change the gap in r²SCAN on this structure, and so is taken not to change HSE06's.", "The remaining notes are on the crystal's structure and ground state.", "Its volume ends 7% smaller than in the measured structure from which it began. The calculation leaves out thermal and zero-point expansion."], "on_the_method": {"known_error": "In our tests on ten ionic halides to which it gave 4 to 6 eV, HSE06 was 1.1 to 2.6 eV narrower than the measured band gap."}}, "run_times": {"this_property": ["HSE06 single point with band energies (72 atoms, 12 k-points, bands at 6 k-points): 39 s on 32 vCPUs (AMD EPYC).", "r²SCAN single point, 2 runs (72 atoms): 13 s (16 k-points) and 18 s (50 k-points) on 16 vCPUs (AMD EPYC).", "r²SCAN single point with band energies, 2 runs (72 atoms, 16 k-points): 14 s (bands at 15 k-points) and 22 s (bands at 44 k-points) on 16 vCPUs (AMD EPYC).", "r²SCAN+SOC single point with band energies (72 atoms, 16 k-points, with a search for the band edges over many further k-points): 30 s on 16 vCPUs (AMD EPYC).", "Together these used 47 vCPU-minutes.", "Of these, the runs added for a study of the band edges with spin–orbit coupling (methods run: r²SCAN, r²SCAN+SOC) used 26 vCPU-minutes.", "A calculation may also rest on runs that weren't added for it."]}}